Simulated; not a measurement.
{"formula": "YAu5", "space_group": "Cm", "property": "electric field gradients and quadrupole couplings", "method": {"name": "r²SCAN", "program": "dft", "known_error": "These runs use's own PAW data, which differ from the ground state's."}, "notes": ["The gradients are for atoms at rest. Vzz is the tensor's principal value of largest size. A coupling is the size of eQVzz/h, for the isotope's tabulated quadrupole moment Q (Stone, IAEA, INDC(NDS)-0833, 2021). A site's number counts its element's sites in the structure's order.", "Spin–orbit coupling is left out, which can move the gradients at and beside Au. In our tests it moved some heavy elements' by next to nothing, and Bi's in Bi₂Se₃ by over half."], "caution": "Some of these results are doubtful; see the notes after them.", "values": {"sites": {"Y": {"Vzz_1e21_V_per_m2": 0.18, "asymmetry": 0.36}, "Au1": {"Vzz_1e21_V_per_m2": -1.33, "asymmetry": 0.36, "Vzz_axis": "towards a neighbouring Au", "isotope": "197Au", "quadrupole_coupling_size_MHz": 17.5, "highest_NQR_line_MHz": 8.96}, "Au2": {"Vzz_1e21_V_per_m2": -23.0, "asymmetry": 0.64, "Vzz_axis": "at 31° to its shortest bond (to Au)", "isotope": "197Au", "quadrupole_coupling_size_MHz": 304, "highest_NQR_line_MHz": 162}, "Au3": {"Vzz_1e21_V_per_m2": -22.4, "asymmetry": 0.32, "Vzz_axis": "at 26° to its shortest bond (to Au)", "isotope": "197Au", "quadrupole_coupling_size_MHz": 296, "highest_NQR_line_MHz": 151}, "Au4": {"Vzz_1e21_V_per_m2": -22.9, "asymmetry": 0.23, "Vzz_axis": "at 32° to its shortest bond (to Au)", "isotope": "197Au", "quadrupole_coupling_size_MHz": 303, "highest_NQR_line_MHz": 153}}}, "structure": {"cell": {"a": 9.481, "b": 5.46, "c": 5.476, "beta": 124.56}, "sites": [["Y", "2a", 0, 0, 0], ["Au", "2a", 0.2423, 0, 0.7438], ["Au", "2a", 0.5946, 0, 0.3223], ["Au", "2a", 0.6424, 0, 0.8681], ["Au", "4b", 0.3696, 0.25, 0.3948]], "relaxed_in": "r²SCAN", "starting_structure": "a calculated one from the Alexandria database"}, "ground_state": {"method": "r²SCAN", "program": "dft", "energy_above_hull_meV_per_atom": 50, "magnetic_order": "none"}, "notes_on_the_results": {"notes": ["At Au1, a coarser mesh of k-points changes the gradient by 7%.", "By Löwdin's projections in the DFT code, Au2's d orbitals hold 9.69 electrons, and dxy + dx²−y² − (dxz + dyz)/2 − dz² is +0.01, with z along the axis of Vzz; Au3's d orbitals hold 9.70 electrons, and dxy + dx²−y² − (dxz + dyz)/2 − dz² is +0.01, with z along the axis of Vzz; Au4's d orbitals hold 9.69 electrons, and dxy + dx²−y² − (dxz + dyz)/2 − dz² is +0.02, with z along the axis of Vzz. These counts move charge from anions to cations, so they compare only between sites with like neighbours, and to about 0.03 electron. A positive imbalance makes Vzz more positive, but uneven p orbitals, which aren't counted, often outweigh it.", "The gradient at Au1, Au2, Au3 and Au4 is less sure than the known error says. Those of linear gold(I) were 11 to 38% too small, and those of square-planar gold(III) up to 1.9 mm/s off, most of all where the measured one is near zero.", "At Y, a coarser mesh of k-points may change the gradient by up to a quarter, or by 0.04 × 10²¹ V/m² where it is small."]}, "run_times": {"this_property": ["r²SCAN single point with electric field gradients (6 atoms, 15×15×15 k-mesh): 54 s on 16 vCPUs (Intel Xeon).", "r²SCAN single point with electric field gradients on a coarser k-mesh as a check (6 atoms, 1,536 k-points): 2.3 min on 4 vCPUs (Intel Xeon).", "r²SCAN single point (6 atoms, 9×9×9 k-mesh): 1.7 min on 4 vCPUs (Intel Xeon).", "Together these used 30 vCPU-minutes."]}}